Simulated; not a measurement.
{"formula": "AgGaSe2", "space_group": "I-42d", "property": "the elastic constants, and the bulk, shear and Young's moduli", "method": {"name": "small strains, starting from the crystal as relaxed in r²SCAN+D4", "program": "our DFT code", "run_in": "r²SCAN+D4", "as_run": ["Our DFT code strained the relaxed crystal, in r²SCAN+D4."], "in_general": "The cell is strained slightly along each independent direction, its atoms are relaxed, and the elastic constants are read from the stresses, in the ground state's own method and magnetic order. The moduli are Hill's means for a dense polycrystal at 0 K. They say how a perfect crystal gives at first, and nothing of when it yields or breaks. Our DFT code, VASP or ABINIT gives the forces and stresses, and our own scripts fit the constants to them. Outside our DFT code they also relax the atoms, and they correct VASP's stress for its cutoff."}, "notes": ["Our DFT code strained the relaxed crystal, in r²SCAN+D4."], "values": {"bulk_modulus_in_GPa": 60, "shear_modulus_in_GPa": 16, "Young's_modulus_in_GPa": 44}, "structure": {"cell": {"a": 5.992, "c": 10.934}, "sites": [["Ag", "4a", 0, 0, 0], ["Ga", "4b", 0, 0, 0.5], ["Se", "8d", 0.2818, 0.25, 0.125]], "relaxed_in": "r²SCAN+D4", "starting_structure": "a measured one from the Crystallography Open Database"}, "notes_on_the_results": {"notes": ["Elastic constants in GPa (atoms relaxed under strains of about 1%, x along a and y in the plane of a and b): C₁₁ = 78.7, C₁₂ = 52.1, C₁₃ = 52.2, C₃₃ = 68.1, C₄₄ = 17.7, C₆₆ = 27.0.", "A polycrystal, by Hill's mean: bulk modulus 59.6 GPa, shear modulus 16.1 GPa, Young's modulus 44.4 GPa, Poisson's ratio 0.38.", "A scan of these strained cells with the program dftd4 found no sharp step in D4."]}, "run_times": {"this_calculation": ["Our DFT code, r²SCAN+D4 relaxation in a fixed cell for the elastic constants, 4 runs (8 atoms, 245 k-points): from 37 s (5 steps) to 3.2 min (8 steps) on 16 vCPUs (Intel Xeon), summing to 6.2 min.", "Our DFT code, r²SCAN+D4 relaxation in a fixed cell for the elastic constants (8 atoms, 245 k-points, 1 step): 48 s on 4 vCPUs (AMD EPYC).", "Our DFT code, r²SCAN+D4 single point for the elastic constants (8 atoms, 245 k-points): 12 s on 4 vCPUs (Intel Xeon).", "dftd4, D4 dispersion coefficients under strain (8 atoms): 1 s on 4 vCPUs (AMD EPYC).", "Together these used 1.7 vCPU-hours."]}}